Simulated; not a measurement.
{"formula": "Ta3W", "space_group": "R-3m", "property": "relaxed structure and formation energy", "method": {"name": "r²SCAN", "program": "dft", "known_error": "On alloys and other crystals with few anions or none in our tests, it missed measured formation enthalpies by 0.05 eV per atom and volumes by 1.5% on average. Its competing phases and elements may have used one too. Put on one zero, their energies agreed within 0.13 meV per atom in nine of ten, but about one magnetic run in fifty ended in another state."}, "notes": ["A learned potential took the relaxation's first steps, and DFT finished it. No distortion of lower symmetry was looked for, except any that an order of spins or orbitals brings, so the crystal may be unstable against one.", "The values with spin–orbit coupling rest on a further run, with no atom moved. All the others leave it out.", "The hull is built from a list of measured and predicted phases of these elements, in the same method. Most of those were relaxed by a learned potential and then loosely by DFT, which in a few left the potential's cell as it was.", "In our tests the cohesive energies of 22 transition metals missed by 0.4 eV per atom on average, and a compound carries its elements' errors in proportion.", "The states at the Fermi level are averaged over about 0.1 eV.", "The formation energy is relative to bcc Ta and bcc W."], "values": {"formation_energy_eV_per_atom": -0.028, "energy_above_hull_meV_per_atom": 36, "cohesive_energy_eV_per_atom": 7.99, "band_gap_eV": 0.0, "states_at_fermi_level_per_eV_per_atom": 0.99, "unenhanced_sommerfeld_coefficient_mJ_per_K2_per_mol_of_atoms": 2.33, "density_g_per_cm3": 17.35, "volume_Å3_per_atom": 17.38, "magnetic_order": "none", "formation_energy_with_spin_orbit_eV_per_atom": -0.026, "band_gap_with_spin_orbit_eV": 0.0, "states_at_fermi_level_with_spin_orbit_per_eV_per_atom": 1.02, "dimensions_of_bonding": 3, "is_polar": false, "nearest_neighbours_Å": {"Ta–Ta": 2.82, "Ta–W": 2.82}, "neighbours": {"Ta": "10 Ta (4 at 2.82, 2 at 2.84 and 4 at 3.26 Å) and 4 W (2 at 2.82 and 2 at 3.26 Å)", "W": "12 Ta (6 at 2.82 and 6 at 3.26 Å) and 2 W at 2.84 Å"}, "lowest_mixture_of_other_formulas": [{"formula": "Ta4W", "space_group": "I4/m", "share_of_atoms": 0.625, "formation_energy_eV_per_atom": -0.052, "structure_is_from": "Alexandria"}, {"formula": "Ta2W", "space_group": "I4/mmm", "share_of_atoms": 0.375, "formation_energy_eV_per_atom": -0.079, "structure_is_from": "Alexandria"}], "energy_above_that_mixture_meV_per_atom": 35}, "structure": {"cell": {"a": 9.216, "c": 2.836}, "sites": [["Ta", "9d", 0.5, 0, 0.5], ["W", "3b", 0, 0, 0.5]], "relaxed_in": "r²SCAN", "before_relaxation": {"source": "a calculated one from the Alexandria database", "space_group": "R-3m", "cell": {"a": 9.241, "c": 2.861}, "sites": [["Ta", "9d", 0.5, 0, 0.5], ["W", "3b", 0, 0, 0.5]]}}, "notes_on_the_results": {"notes": ["The crystal lies 36 meV per atom above another structure of this formula, one from Alexandria in space group Immm. That structure has a formation energy of −0.064 eV per atom and 17.4 Å³ per atom, and is listed with 4 atoms in its primitive cell. On its own mesh of k-points, that structure's gap is zero in r²SCAN.", "No lower state came from starting with parallel or opposed spins."]}, "run_times": {"relaxation_and_ground_state": ["The learned potential PET-MAD, first guess at the structure, which DFT may not use (4 atoms): 9 s on 4 vCPUs (Intel Xeon).", "r²SCAN single point, 16 runs: from 6 s (4 atoms, 512 k-points, light settings) to 33 s (8 atoms, 256 k-points, spin-polarised, light settings) on 4 vCPUs (AMD EPYC), summing to 3.4 min.", "r²SCAN single point (8 atoms, 270 k-points, spin-polarised, light settings): 16 s on 16 vCPUs (AMD EPYC).", "r²SCAN relaxation (4 atoms, 512 k-points, 4 steps): 11 s on 4 vCPUs (AMD EPYC).", "r²SCAN relaxation (4 atoms, 3,456 k-points, 5 steps): 13 s on 16 vCPUs (AMD EPYC).", "r²SCAN single point with band energies (4 atoms, 686 k-points, bands at 352 k-points): 15 s on 4 vCPUs (AMD EPYC).", "r²SCAN single point with density of states (4 atoms, 2,000 k-points): 15 s on 4 vCPUs (AMD EPYC).", "r²SCAN+SOC single point with density of states (4 atoms, 2,000 k-points): 17 s on 16 vCPUs (AMD EPYC).", "Together these used 29 vCPU-minutes."]}}